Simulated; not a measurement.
{"molecule": "MoHF2", "what": "The cross section and rate for the ionisation of difluorohydridomolybdenum by electrons, with its polarisability, in the gas", "formula": "HF2Mo", "about": "Each species is calculated as one molecule in vacuum, in its lowest form found. Molecules are chosen to fill series, and some have never been made.", "series": ["The ions of MHF2, in the gas", "The ions of MoF2X, in the gas", "The ions of MoHX2, in the gas", "The ions of MoHₙF2, in the gas", "The ions of MoH₃₋ₙFₙ, in the gas", "The ions of MoHFₙ, in the gas"], "method": {"structure": "The lowest form found of the neutral, a quartet, from starts that the learned potential OrbMol-v2 proposed. It was relaxed in ωB97X-D3(BJ), in PySCF.", "cross_section": "The binary-encounter-Bethe (BEB) model of Kim and Rudd (Phys. Rev. A 50, 3954), a formula with no fitted constant, on the binding and kinetic energies of Hartree–Fock orbitals from PySCF 2.15.1. Those are in def2-TZVP. The level with the largest share (100%) of the orbital that ωB97X-D3(BJ)'s ion lacks is moved to ωB97M-V's vertical ionisation energy, as is any that lies above that, and the others keep Hartree–Fock's energies, which are often too deep. The rates depend strongly on those levels, so they're rougher than the peak. It's the total over all the ions that a collision gives, but leaves out excitation followed by autoionisation. Orbitals of like energies are listed together. Atoms beyond Ne have that basis uncontracted, and SBKJC core potentials, after Huo and Kim (Chem. Phys. Lett. 319, 576). Ionisation from those cores is left out.", "on_G₀W₀'s_levels": "The same sum, on ωB97X-D3(BJ)'s orbitals in that basis, with their binding energies from PySCF's G₀W₀ (density-fitted, by analytic continuation), and with no level moved. Each estimates a band of the photoelectron spectrum, without spin–orbit coupling, though beyond about 20 eV a real band often breaks up into satellites. Levels that DFT puts deeper than 40 eV only keep DFT's energies, and are marked so. A level's make-up is Löwdin's, in the free atoms' orbitals. Each spin has levels of its own, which only roughly stand for the ion's multiplets.", "dipole_and_polarisability": "ωB97M-V without its VV10 term, in PySCF, with all electrons in x2c-TZVPPall and diffuse functions. The polarisability is the electronic part alone, from the dipole in small static fields."}, "checks_against_measurements": ["On 1 measured peak cross section of a transition metal's compound, BEB on Hartree–Fock's levels is off by 0.30 Å² (2.0%), but that is too few to judge. BEB on G₀W₀'s levels is off by 9.7%.", "The rates, and the cross sections away from the peak, aren't checked.", "On 23 measured first photoelectron bands of transition metals' compounds (mostly closed shells), G₀W₀ is off by a mean of 0.25 eV (2.6%) and at most 0.7 eV, which passes the limit of 5% that was set beforehand. Their deeper levels aren't checked.", "On 16 measured polarisabilities (of hydrides, halides, three metallocenes and OsO4), ωB97M-V is off by a mean of 0.31 Å³ (3.6%), which passes the limit of 6% that was set beforehand, as do its trends. It had no case like this one, so this counts as unchecked."], "vertical_ionisation_energy_eV": {"ωB97M-V": 9.39, "PBE0-D3(BJ)": 9.42, "r²SCAN-D4": 9.2, "B2GP-PLYP-D3(BJ)": 9.34, "CCSD(T)": 9.35}, "Hartree–Fock_orbitals_[binding_eV,kinetic_eV,electrons]": [[11.0, 36.5, 1], [11.9, 72.4, 1, "moved to the ionisation energy"], [12.6, 59.7, 1], [13.1, 21.7, 1], [13.5, 39.0, 1], [16.9, 82.6, 3], [17.3, 78.3, 3], [17.9, 80.5, 3], [18.5, 77.6, 3], [41.5, 106.3, 3], [42.0, 105.7, 1], [48.2, 51.7, 1], [50.9, 51.4, 2], [54.9, 50.5, 2], [56.1, 49.6, 1], [81.8, 33.2, 1], [86.0, 32.7, 1], [714.8, 1013.4, 4]], "BEB_cross_section_Å²": {"10 eV": 0.0256, "12 eV": 0.163, "15 eV": 0.62, "20 eV": 1.7, "30 eV": 3.75, "50 eV": 5.6, "70 eV": 6.31, "100 eV": 6.55, "200 eV": 5.76, "500 eV": 3.7, "1000 eV": 2.33}, "its_peak": {"eV": 98, "Å²": 6.55}, "BEB_rate_coefficient_for_Maxwellian_electrons_m³_per_s": {"kT = 2 eV": {"value": 1e-16, "with_the_methods'_highest_and_lowest_ionisation_energies": [1e-16, 1.1e-16]}, "kT = 3 eV": {"value": 8.9e-16, "with_the_methods'_highest_and_lowest_ionisation_energies": [8.8e-16, 9.2e-16]}, "kT = 5 eV": {"value": 6.4e-15, "with_the_methods'_highest_and_lowest_ionisation_energies": [6.3e-15, 6.5e-15]}, "kT = 10 eV": {"value": 3.7e-14, "with_the_methods'_highest_and_lowest_ionisation_energies": [3.7e-14, 3.7e-14]}}, "on_G₀W₀'s_levels": {"G₀W₀_levels_[binding_eV,kinetic_eV,electrons,make-up]": [[9.4, 71.6, 1, "76% Mo 4d, 21% F 2p"], [9.7, 42.1, 1, "66% Mo 4d, 21% Mo 5s"], [10.2, 58.0, 1, "91% Mo 4d"], [12.1, 26.3, 1, "62% H 1s, 20% Mo 4d"], [12.5, 33.9, 1, "51% H 1s, 29% Mo 4d"], [14.9, 84.2, 3, "98% F 2p"], [15.3, 78.6, 4, "89% F 2p"], [16.0, 79.0, 3, "81% F 2p"], [16.4, 79.7, 2, "82% F 2p"], [35.8, 108.4, 3, "91% F 2s"], [36.3, 107.2, 1, "90% F 2s"], [44.5, 51.1, 1, "100% Mo 4p", "DFT's"], [46.3, 50.4, 2, "96% Mo 4p", "DFT's"], [48.0, 50.2, 3, "98% Mo 4p", "DFT's"], [72.9, 33.2, 1, "98% Mo 4s", "DFT's"], [74.9, 33.1, 1, "98% Mo 4s", "DFT's"], [673.6, 1012.9, 4, "100% F 1s", "DFT's"]], "BEB_cross_section_Å²": {"10 eV": 0.0411, "12 eV": 0.332, "15 eV": 0.989, "20 eV": 2.6, "30 eV": 4.91, "50 eV": 6.94, "70 eV": 7.68, "100 eV": 7.85, "200 eV": 6.77, "500 eV": 4.28, "1000 eV": 2.68}, "its_peak": {"eV": 92, "Å²": 7.86}, "BEB_rate_coefficient_for_Maxwellian_electrons_m³_per_s": {"kT = 2 eV": 1.8e-16, "kT = 3 eV": 1.5e-15, "kT = 5 eV": 9.4e-15, "kT = 10 eV": 5e-14}, "agreement": "Its first level, at 9.38 eV, is within 1% of ωB97M-V's vertical ionisation energy without its spin–orbit shift. Its peak is 20% above that on Hartree–Fock's levels, and its rate at kT = 3 eV is 63% above theirs."}, "in_ωB97M-V": {"dipole_moment_D": 0.54, "mean_polarisability_Å³": 6.11}, "atoms_in_ωB97X-D3(BJ)_Å": "Mo 0.000 0.000 0.000; H -0.352 0.819 -1.465; F -1.344 -0.031 1.280; F 1.728 -0.648 0.195", "run_times": ["ωB97X-D3(BJ) relaxations of a neutral species, with its vibrations, and its single points in four functionals and with spin–orbit coupling, and its ions at that structure, its Hartree–Fock orbitals and its dipole in small fields, in PySCF (4 atoms): 534 s on 4 vCPUs (AMD EPYC).", "ωB97X-D3(BJ) single points of a neutral and its cation, with the neutral's Hartree–Fock orbitals and G0W0 levels, in PySCF (4 atoms): 29 s on 4 vCPUs (Intel Xeon)."]}